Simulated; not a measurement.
{"formula": "TiSn2V3(PO4)6", "space_group": "P1", "property": "electric field gradients and quadrupole couplings", "method": {"name": "r²SCAN+U (U = 1.4 eV on Ti and 1 eV on V)", "program": "dft", "known_error": "In our tests on 74 crystals, none a known magnet or with a U, 83 quadrupole couplings lay typically 10% from the measured ones, but small ones can be far off, and in four salts with nearly degenerate d orbitals Fe's Mössbauer splittings were mostly 1.6 to 3 times too large."}, "notes": ["The gradients are for atoms at rest. Vzz is the tensor's principal value of largest size. A coupling is the size of eQVzz/h, for the isotope's tabulated quadrupole moment Q (Stone, IAEA, INDC(NDS)-0833, 2021). A site's number counts its element's sites in the structure's order.", "Spin–orbit coupling is left out, which can move the gradients at and beside Sn. In our tests it moved some heavy elements' by next to nothing, and Bi's in Bi₂Se₃ by over half.", "The gradients are those of the magnetic state, whose order, uneven filling of the orbitals or slight distortion can give a site a gradient or an asymmetry that the structure's symmetry forbids. Where it makes a site's atoms differ, the largest is given. An NQR line leaves out the hyperfine field of that order, which would split it.", "The remaining notes are on the crystal's structure and ground state.", "In our tests on oxides, the gap in r²SCAN with a U missed measured ones by 0.5 eV on average, and was about as often too wide as too narrow.", "r²SCAN+U can choose the wrong magnetic order, or give one to a crystal that really has none.", "With a U, an order of the d orbitals can distort a crystal far more than it really does."], "caution": "Some of these results are doubtful; see the notes after them.", "values": {"sites": {"Ti": {"Vzz_1e21_V_per_m2": 1.37, "asymmetry": 0.62, "isotope": "49Ti", "quadrupole_coupling_size_MHz": 8.16, "highest_NQR_line_MHz": 1.68}, "Sn1": {"Vzz_1e21_V_per_m2": -23.9, "asymmetry": 0.01}, "Sn2": {"Vzz_1e21_V_per_m2": -23.1, "asymmetry": 0.06}, "V1": {"Vzz_1e21_V_per_m2": -7.45, "asymmetry": 0.74, "Vzz_axis": "at 78° to its shortest bond (to O)", "isotope": "51V", "quadrupole_coupling_size_MHz": 9.37, "highest_NQR_line_MHz": 1.89}, "V2": {"Vzz_1e21_V_per_m2": 7.57, "asymmetry": 0.1, "Vzz_axis": "towards a neighbouring O", "isotope": "51V", "quadrupole_coupling_size_MHz": 9.52, "highest_NQR_line_MHz": 2.04}, "V3": {"Vzz_1e21_V_per_m2": -7.4, "asymmetry": 0.75, "Vzz_axis": "at 86° to its shortest bond (to O)", "isotope": "51V", "quadrupole_coupling_size_MHz": 9.31, "highest_NQR_line_MHz": 1.87}, "P1": {"Vzz_1e21_V_per_m2": 1.82, "asymmetry": 0.38}, "P2": {"Vzz_1e21_V_per_m2": 1.68, "asymmetry": 0.54}, "P3": {"Vzz_1e21_V_per_m2": 1.35, "asymmetry": 0.79}, "P4": {"Vzz_1e21_V_per_m2": 1.28, "asymmetry": 0.8}, "P5": {"Vzz_1e21_V_per_m2": -1.83, "asymmetry": 0.98}, "P6": {"Vzz_1e21_V_per_m2": 1.89, "asymmetry": 0.72}, "O1": {"Vzz_1e21_V_per_m2": 8.77, "asymmetry": 0.2, "isotope": "17O", "quadrupole_coupling_size_MHz": 5.43, "highest_NQR_line_MHz": 1.62}, "O2": {"Vzz_1e21_V_per_m2": 9.17, "asymmetry": 0.81, "isotope": "17O", "quadrupole_coupling_size_MHz": 5.68, "highest_NQR_line_MHz": 1.55}, "O3": {"Vzz_1e21_V_per_m2": 9.71, "asymmetry": 0.15, "isotope": "17O", "quadrupole_coupling_size_MHz": 6.01, "highest_NQR_line_MHz": 1.8}, "O4": {"Vzz_1e21_V_per_m2": 9.33, "asymmetry": 0.29, "isotope": "17O", "quadrupole_coupling_size_MHz": 5.77, "highest_NQR_line_MHz": 1.7}, "O5": {"Vzz_1e21_V_per_m2": 9.77, "asymmetry": 0.11, "isotope": "17O", "quadrupole_coupling_size_MHz": 6.05, "highest_NQR_line_MHz": 1.81}, "O6": {"Vzz_1e21_V_per_m2": 9.85, "asymmetry": 0.13, "isotope": "17O", "quadrupole_coupling_size_MHz": 6.1, "highest_NQR_line_MHz": 1.82}, "O7": {"Vzz_1e21_V_per_m2": 9.39, "asymmetry": 0.76, "isotope": "17O", "quadrupole_coupling_size_MHz": 5.81, "highest_NQR_line_MHz": 1.6}, "O8": {"Vzz_1e21_V_per_m2": 10.4, "asymmetry": 0.33, "isotope": "17O", "quadrupole_coupling_size_MHz": 6.44, "highest_NQR_line_MHz": 1.89}, "O9": {"Vzz_1e21_V_per_m2": 9.94, "asymmetry": 0.13, "isotope": "17O", "quadrupole_coupling_size_MHz": 6.15, "highest_NQR_line_MHz": 1.84}, "O10": {"Vzz_1e21_V_per_m2": 8.61, "asymmetry": 0.07, "isotope": "17O", "quadrupole_coupling_size_MHz": 5.33, "highest_NQR_line_MHz": 1.6}, "O11": {"Vzz_1e21_V_per_m2": 9.92, "asymmetry": 0.17, "isotope": "17O", "quadrupole_coupling_size_MHz": 6.14, "highest_NQR_line_MHz": 1.83}, "O12": {"Vzz_1e21_V_per_m2": 9.37, "asymmetry": 0.76, "isotope": "17O", "quadrupole_coupling_size_MHz": 5.8, "highest_NQR_line_MHz": 1.6}, "O13": {"Vzz_1e21_V_per_m2": 9.37, "asymmetry": 0.22, "isotope": "17O", "quadrupole_coupling_size_MHz": 5.8, "highest_NQR_line_MHz": 1.72}, "O14": {"Vzz_1e21_V_per_m2": 9.36, "asymmetry": 0.74, "isotope": "17O", "quadrupole_coupling_size_MHz": 5.8, "highest_NQR_line_MHz": 1.6}, "O15": {"Vzz_1e21_V_per_m2": 10.3, "asymmetry": 0.3, "isotope": "17O", "quadrupole_coupling_size_MHz": 6.37, "highest_NQR_line_MHz": 1.88}, "O16": {"Vzz_1e21_V_per_m2": 8.91, "asymmetry": 0.08, "isotope": "17O", "quadrupole_coupling_size_MHz": 5.51, "highest_NQR_line_MHz": 1.65}, "O17": {"Vzz_1e21_V_per_m2": 9.81, "asymmetry": 0.1, "isotope": "17O", "quadrupole_coupling_size_MHz": 6.07, "highest_NQR_line_MHz": 1.82}, "O18": {"Vzz_1e21_V_per_m2": 10.0, "asymmetry": 0.16, "isotope": "17O", "quadrupole_coupling_size_MHz": 6.22, "highest_NQR_line_MHz": 1.85}, "O19": {"Vzz_1e21_V_per_m2": 9.17, "asymmetry": 0.68, "isotope": "17O", "quadrupole_coupling_size_MHz": 5.67, "highest_NQR_line_MHz": 1.58}, "O20": {"Vzz_1e21_V_per_m2": 9.63, "asymmetry": 0.13, "isotope": "17O", "quadrupole_coupling_size_MHz": 5.96, "highest_NQR_line_MHz": 1.78}, "O21": {"Vzz_1e21_V_per_m2": 9.82, "asymmetry": 0.12, "isotope": "17O", "quadrupole_coupling_size_MHz": 6.08, "highest_NQR_line_MHz": 1.82}, "O22": {"Vzz_1e21_V_per_m2": 9.09, "asymmetry": 0.18, "isotope": "17O", "quadrupole_coupling_size_MHz": 5.63, "highest_NQR_line_MHz": 1.68}, "O23": {"Vzz_1e21_V_per_m2": 9.75, "asymmetry": 0.08, "isotope": "17O", "quadrupole_coupling_size_MHz": 6.03, "highest_NQR_line_MHz": 1.81}, "O24": {"Vzz_1e21_V_per_m2": 9.27, "asymmetry": 0.74, "isotope": "17O", "quadrupole_coupling_size_MHz": 5.74, "highest_NQR_line_MHz": 1.58}}}, "structure": {"cell": {"a": 8.348, "b": 8.365, "c": 9.163, "alpha": 62.86, "beta": 63.15, "gamma": 60.1}, "sites": [["Ti", "1a", 0, 0, 0], ["Sn", "1a", 0.3193, 0.3306, 0.0191], ["Sn", "1a", 0.8261, 0.8325, 0.5094], ["V", "1a", 0.1976, 0.1996, 0.4108], ["V", "1a", 0.5018, 0.5005, 0.4988], ["V", "1a", 0.7006, 0.7039, 0.903], ["P", "1a", 0.1046, 0.8174, 0.6929], ["P", "1a", 0.321, 0.6034, 0.1952], ["P", "1a", 0.3877, 0.11, 0.6897], ["P", "1a", 0.6026, 0.8877, 0.1908], ["P", "1a", 0.8166, 0.3907, 0.6905], ["P", "1a", 0.8809, 0.3215, 0.1951], ["O", "1a", 0.0009, 0.3804, 0.5429], ["O", "1a", 0.0646, 0.2794, 0.2341], ["O", "1a", 0.0765, 0.836, 0.8625], ["O", "1a", 0.0804, 0.0076, 0.549], ["O", "1a", 0.1494, 0.7872, 0.1527], ["O", "1a", 0.2224, 0.0769, 0.8509], ["O", "1a", 0.2777, 0.4265, 0.2284], ["O", "1a", 0.2998, 0.6618, 0.6446], ["O", "1a", 0.3419, 0.5899, 0.3592], ["O", "1a", 0.3775, 0.099, 0.5319], ["O", "1a", 0.3922, 0.3039, 0.6554], ["O", "1a", 0.4208, 0.0697, 0.2252], ["O", "1a", 0.5009, 0.5951, 0.0443], ["O", "1a", 0.5816, 0.9442, 0.7173], ["O", "1a", 0.5967, 0.7119, 0.3468], ["O", "1a", 0.6013, 0.8777, 0.0288], ["O", "1a", 0.6578, 0.4063, 0.6356], ["O", "1a", 0.7077, 0.3332, 0.355], ["O", "1a", 0.7495, 0.5839, 0.7246], ["O", "1a", 0.7827, 0.9233, 0.1512], ["O", "1a", 0.8375, 0.222, 0.8533], ["O", "1a", 0.8684, 0.5027, 0.0422], ["O", "1a", 0.9219, 0.1523, 0.1427], ["O", "1a", 0.9408, 0.758, 0.7182]], "relaxed_in": "r²SCAN+U (U = 1.4 eV on Ti and 1 eV on V)", "starting_structure": "a calculated one from the Materials Project"}, "ground_state": {"method": "r²SCAN+U", "program": "dft", "energy_above_hull_meV_per_atom": 30, "magnetic_order": "ferromagnetic"}, "notes_on_the_results": {"notes": ["By Löwdin's projections, V1's d orbitals hold 3.16 electrons, and dxy + dx²−y² − (dxz + dyz)/2 − dz² is −0.55, with z along the axis of Vzz; V2's d orbitals hold 3.02 electrons, and dxy + dx²−y² − (dxz + dyz)/2 − dz² is +0.59, with z along the axis of Vzz; V3's d orbitals hold 3.16 electrons, and dxy + dx²−y² − (dxz + dyz)/2 − dz² is −0.46, with z along the axis of Vzz. These counts move charge from anions to cations, so they compare only between sites with like neighbours, and to about 0.03 electron. A positive imbalance makes Vzz more positive, but uneven p orbitals, which aren't counted, often outweigh it.", "Where the asymmetry is near 1, Vzz's sign and axis say little.", "The remaining notes are on the crystal's structure and ground state.", "The crystal's relaxation began in space group R3 with 36 atoms in the primitive cell, and didn't keep that symmetry.", "The electrons with a U may settle in several states, and this is the lowest that a search found in this cell."]}, "run_times": {"this_property": ["r²SCAN+U single point with electric field gradients (36 atoms, 80 k-points, spin-polarised): 3.0 min on 16 vCPUs (AMD EPYC).", "r²SCAN+U single point (36 atoms, 80 k-points, spin-polarised): 3.2 min on 16 vCPUs (AMD EPYC).", "Together these used 98 vCPU-minutes."]}}